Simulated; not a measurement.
{"formula": "TlBa2FeO5", "space_group": "Cmc2_1", "property": "magnetic ordering temperature, exchange couplings and magnons", "method": {"name": "r²SCAN linear response, with a classical Monte Carlo", "program": "The DFT code and UppASD 6.0.2", "known_error": "On insulators it came within a fifth of the measured ordering temperature for 10 of 16 in our first test, but within a quarter for only 3 of 11 in a second, where it gave 0.5 to 5 times the measured one."}, "notes": ["The spins are turned slightly, with all the electrons free to relax, and the energy is mapped on E = −Σ J e·e over pairs of unit vectors, so a positive J favours parallel spins.", "The magnons are from linear spin-wave theory without anisotropy.", "The response is on a k-mesh of 45 points, with 372 empty bands and a smearing of 0.05 eV.", "The response leaves out the U with which the crystal was relaxed.", "The Curie–Weiss temperature is much rougher than an ordering temperature, and can have the wrong sign where couplings compete.", "A coupling's neighbours are the number of such pairs that an atom of its first site has, on average.", "With the same couplings, quantum spins S would have mean-field and Curie–Weiss temperatures (S + 1)/S times as large as these classical ones.", "For Cr, Mn, Fe and Ni, r²SCAN's couplings are about 1.1 to 1.7 times too strong (judging by Alaei et al., arXiv:2504.15764). Classical spins order too low, which partly hides that in the temperature.", "An element's sites are numbered as they come in the structure.", "The values leave out spin–orbit coupling.", "The remaining notes are on the crystal's structure and ground state.", "In our tests on oxides, the gap in r²SCAN with a U missed measured ones by 0.5 eV on average, and was about as often too wide as too narrow.", "r²SCAN+U can choose the wrong magnetic order, or give one to a crystal that really has none."], "caution": "Some of these results are doubtful; see the notes after them.", "values": {"neel_temperature_K": null, "mean_field_temperature_K": 497, "curie_weiss_temperature_K": -482, "model_keeps_the_order": true, "magnon_bandwidth_meV": 54, "fastest_magnon_speed_km_per_s": 29, "slowest_magnon_speed_km_per_s": 0.66, "mean_spins_with_what_they_induce_μB": {"Fe": 4.84}, "chief_couplings": [{"pair": "Fe–Fe", "distance_Å": 3.51, "neighbours": 2, "spins": "opposed", "J_meV": -62.2}, {"pair": "Fe–Fe", "distance_Å": 6.64, "neighbours": 4, "spins": "opposed", "J_meV": -0.47}, {"pair": "Fe–Fe", "distance_Å": 7.02, "neighbours": 2, "spins": "parallel", "J_meV": 0.7}, {"pair": "Fe–Fe", "distance_Å": 7.98, "neighbours": 4, "spins": "half opposed", "J_meV": -0.1}]}, "structure": {"cell": {"a": 3.511, "b": 15.579, "c": 10.78}, "sites": [["Tl", "4a", 0, 0.2157, 0], ["Ba", "4a", 0, 0.1115, 0.3383], ["Ba", "4a", 0, 0.1257, 0.7096], ["Fe", "4a", 0, 0.4468, 0.5714], ["O", "4a", 0, 0.0425, -0.0004], ["O", "4a", 0, 0.2913, 0.3652], ["O", "4a", 0, 0.328, 0.6318], ["O", "4a", 0, 0.354, 0.0214], ["O", "4a", 0, 0.4976, 0.726]], "relaxed_in": "r²SCAN+U (U = 2.5 eV on Fe)", "starting_structure": "a calculated one from the Alexandria database"}, "ground_state": {"method": "r²SCAN+U", "program": "dft", "energy_above_hull_meV_per_atom": 49, "magnetic_order": "antiferromagnetic"}, "notes_on_the_results": {"notes": ["In this calculation it is an insulator. The moments on O3 (0.15 μB) and O5 (0.25 μB) count as induced, and not as spins.", "All of one atom's couplings add up to: Fe +128 meV. In such a sum each counts as positive where it favours this order. The model fades them out between 7 and 14 Å, and each sum is of the faded ones, though the chief couplings are given whole. In the model, parallel spins lie 127 meV per spin above this order, with the structure held.", "In the model this order is stable against every small turn, so no spiral, canting or other order lies lower.", "In a classical Monte Carlo (UppASD) it orders at 68 K, against 497 K in mean field. Its couplings of over a twentieth of the strongest join the spins only into chains. The Monte Carlo's figure then rests on what little holds the order together, and on the shape of the sample that was simulated, so it isn't given as a value. Whether and where the real crystal orders would also depend on quantum fluctuations and on the anisotropy, which is left out."]}, "run_times": {"this_property": ["r²SCAN single point (36 atoms, 36 k-points, spin-polarised, light settings): 31 s on 16 vCPUs (Intel Xeon).", "r²SCAN single point with exchange couplings (36 atoms, 45 k-points, spin-polarised): 18 min on 16 vCPUs (Intel Xeon).", "UppASD, classical Heisenberg Monte Carlo temperature scan with the model's ground state and spin waves (4 spins and 148 couplings per cell, supercells of some thousands of spins): 51 s on 16 vCPUs (AMD EPYC).", "Together these used 5.2 vCPU-hours."]}}